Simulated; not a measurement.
{"formula": "NiWO4", "space_group": "P2/c", "property": "the electronic and static permittivities, Born charges and optical vibrations at Γ", "method": {"name": "the dielectric response, starting from the crystal as relaxed in r²SCAN+D3", "program": "our DFT code", "run_in": "PBEsol+U", "as_run": ["Perturbation theory here doesn't take r²SCAN+D3 with spin, so the crystal was relaxed again in PBEsol+U, with a U of 6.2 eV on Ni and 6.2 eV on W. Its cell is then 2.0% larger, and its gap on the k-mesh is 3.08 eV."], "in_general": "Perturbation theory gives the electronic permittivity and Born charges, without dispersion corrections. Where it can't take the ground state's functional, the crystal is relaxed in another. Harmonic vibrations give the ions' part. Against measurements, r²SCAN's electronic permittivity was typically 5% off (HSE06's 2%), at worst 31% high or 66% low, and the top frequency 3%. Across 120 crystals, r²SCAN's static permittivity was typically 4% off below 20, and 21% above. Our DFT code gives the electrons' response and force constants. A repeat uses VASP. Our own scripts take slopes where VASP gives only forces or Berry phases, impose symmetry and sum rules, find the modes, and apply Gonze and Lee's formulas.", "caveats": ["In our tests on other crystals, without a U, PBEsol's electronic permittivity was typically 10% above measurement, and more at narrow gaps."]}, "notes": ["Our DFT code calculated the response to a field and the vibrations at Γ by perturbation theory in PBEsol+U, for the relaxed crystal, in its magnetic order."], "values": {"electronic_permittivity": 5.44, "static_permittivity": 15.3, "refractive_index": 2.332, "birefringence": 0.145, "lowest_optical_vibration_at_Γ_in_cm⁻¹": 101, "highest_vibration_at_Γ_without_the_longitudinal_shift_in_cm⁻¹": 880, "highest_vibration_at_Γ_with_the_longitudinal_shift_in_cm⁻¹": 885}, "structure": {"cell": {"a": 4.568, "b": 5.645, "c": 4.891, "beta": 89.77}, "sites": [["Ni", "2e", 0, 0.1566, 0.25], ["W", "2f", 0.5, 0.6803, 0.25], ["O", "4g", 0.241, 0.1212, 0.5947], ["O", "4g", 0.2783, 0.3915, 0.0695]], "relaxed_in": "r²SCAN+D3", "starting_structure": "a measured one from the Crystallography Open Database"}, "notes_on_the_results": {"notes": ["Perturbation theory here doesn't take r²SCAN+D3 with spin, so the crystal was relaxed again in PBEsol+U, with a U of 6.2 eV on Ni and 6.2 eV on W. Its cell is then 2.0% larger, and its gap on the k-mesh is 3.08 eV. In our tests on other crystals, without a U, PBEsol's electronic permittivity was typically 10% above measurement, and more at narrow gaps.", "Electronic permittivity ε∞, with the ions held: 5.21 along b, and from 5.22 to 5.89 in the plane of a and c, with a mean of 5.44. Well below the gap and above the vibrations, the mean gives a refractive index of 2.332, and the birefringence is 0.145.", "Born charges in e, as means over directions: Ni +2.64 (principal values +2.34, +2.51 and +3.08), W +6.53 (principal values +5.37, +6.27 and +7.96), O1 −2.21 (principal values −4.24, −1.46 and −0.93), O2 −2.38 (principal values −3.81, −2.36 and −0.97).", "Static permittivity, with the ions free and the cell held: 12.7 along b, and from 12.4 to 20.7 in the plane of a and c, with a mean of 15.3. Of the 9.82 that the ions add to the mean, 1.66 comes from the vibration at 261 cm⁻¹ (kinetic energy 58% O, 30% Ni and 12% W), 1.45 from that at 311 cm⁻¹ (68% O and 30% Ni) and 1.20 from that at 542 cm⁻¹ (89% O and 11% W). The lowest vibration that adds 0.1 or more is at 180 cm⁻¹ (50% Ni, 27% O and 23% W), and adds 0.25. The polar vibrations' mean frequency, weighted by what each adds and taken over inverse squares, is 303 cm⁻¹.", "Optical vibrations at Γ, without the longitudinal shift, run from 101 to 880 cm⁻¹, and number 33. The lowest one's kinetic energy is 88% W, and the highest one's 97% O. With the field that a long polar wave brings, the highest frequency in any direction is 885 cm⁻¹."]}, "run_times": {"this_calculation": ["Our DFT code, PBEsol+U single point (24 atoms, 36 k-points, spin-polarised): 16 s on 4 vCPUs (Intel Xeon).", "Our DFT code, PBEsol+U single point (24 atoms, 150 k-points, spin-polarised): 44 s on 16 vCPUs (Intel Xeon).", "Our DFT code, PBEsol+U relaxation (24 atoms, 36 k-points, spin-polarised, 6 steps): 61 s on 16 vCPUs (Intel Xeon).", "Our DFT code, PBEsol+U single point with band energies, 3 runs (24 atoms, 150 k-points, spin-polarised): from 36 s (bands at 10 k-points) to 93 s (bands at 93 k-points) on 16 vCPUs, summing to 3.0 min.", "Our DFT code, PBEsol+U DFPT Γ-point phonons, permittivity and Born charges with their ground state (24 atoms, 36 k-points, 144-point k-mesh for the field's response in a reduced basis, spin-polarised): 17 min on 16 vCPUs (AMD EPYC).", "Together these used 5.7 vCPU-hours."]}}